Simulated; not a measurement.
{"formula": "MgIr3", "space_group": "Cmmm", "property": "relaxed structure and formation energy", "method": {"name": "r²SCAN", "program": "dft", "known_error": "On alloys and other crystals with few anions or none in our tests, it missed measured formation enthalpies by 0.05 eV per atom and volumes by 1.5% on average. Its competing phases and elements may have used any of our builds. Put on one zero, their energies agreed within 0.13 meV per atom in nine of ten, but about one magnetic run in fifty ended in another state."}, "notes": ["A learned potential took the relaxation's first steps, and DFT finished it. No distortion of lower symmetry was looked for, except any that an order of spins or orbitals brings, so the crystal may be unstable against one.", "The values with spin–orbit coupling rest on a further run, with no atom moved. All the others leave it out.", "The hull is built from a list of measured and predicted phases of these elements, in the same method. Most of those were relaxed by a learned potential and then loosely by DFT, which in a few left the potential's cell as it was.", "In our tests the cohesive energies of 22 transition metals missed by 0.4 eV per atom on average, and a compound carries its elements' errors in proportion.", "The states at the Fermi level are averaged over about 0.1 eV.", "A label such as Ir1 counts that element's sites, in the structure's order.", "The formation energy is relative to hcp Mg and fcc Ir."], "structure": {"cell": {"a": 5.465, "b": 7.718, "c": 2.734}, "sites": [["Mg", "2a", 0, 0, 0], ["Ir", "2b", 0.5, 0, 0], ["Ir", "4f", 0.25, 0.25, 0.5]], "relaxed_in": "r²SCAN", "before_relaxation": {"source": "a calculated one from the Alexandria database", "space_group": "Cmmm", "cell": {"a": 5.482, "b": 7.82, "c": 2.758}, "sites": [["Mg", "2a", 0, 0, 0], ["Ir", "2b", 0.5, 0, 0], ["Ir", "4f", 0.25, 0.25, 0.5]]}}, "values": {"formation_energy_eV_per_atom": -0.216, "energy_above_hull_meV_per_atom": 64, "cohesive_energy_eV_per_atom": 5.99, "band_gap_eV": 0.0, "states_at_fermi_level_per_eV_per_atom": 0.76, "unenhanced_sommerfeld_coefficient_mJ_per_K2_per_mol_of_atoms": 1.78, "density_g_per_cm3": 17.31, "volume_Å3_per_atom": 14.41, "magnetic_order": "none", "formation_energy_with_spin_orbit_eV_per_atom": -0.219, "band_gap_with_spin_orbit_eV": 0.0, "states_at_fermi_level_with_spin_orbit_per_eV_per_atom": 0.82, "dimensions_of_bonding": 3, "is_polar": false, "nearest_neighbours_Å": {"Ir–Ir": 2.73, "Mg–Ir": 2.73}, "neighbours": {"Mg": "10 Ir at 2.73 Å and 2 Mg at 2.73 Å [cuboctahedron]", "Ir1": "10 Ir at 2.73 Å and 2 Mg at 2.73 Å [cuboctahedron]", "Ir2": "4 Mg at 2.73 Å and 8 Ir at 2.73 Å [cuboctahedron]"}, "lowest_mixture_of_other_formulas": [{"formula": "MgIr7", "space_group": "Fm-3m", "share_of_atoms": 0.545, "formation_energy_eV_per_atom": -0.155, "structure_is_from": "Alexandria"}, {"formula": "Mg2Ir3", "space_group": "C2/m", "share_of_atoms": 0.455, "formation_energy_eV_per_atom": -0.377, "structure_is_from": "the Materials Project"}], "energy_above_that_mixture_meV_per_atom": 40}, "notes_on_the_results": {"notes": ["The crystal lies 64 meV per atom above another structure of this formula, one built by analogy with a form of MgRh₃, in space group Imm2. That structure has a formation energy of −0.280 eV per atom and 14.4 Å³ per atom, and is listed with 4 atoms in its primitive cell. On its own mesh of k-points, that structure's gap is zero in r²SCAN.", "No lower state came from starting with parallel or opposed spins."]}, "run_times": {"relaxation_and_ground_state": ["The learned potential PET-MAD, first guess at the structure, which DFT may not use (4 atoms): 11 s on 4 vCPUs (AMD EPYC).", "r²SCAN single point, 9 runs: from 4 s (4 atoms, 144 k-points, spin-polarised) to 17 s (8 atoms, 300 k-points, spin-polarised, light settings) on 4 vCPUs, summing to 63 s.", "r²SCAN relaxation (4 atoms, 704 k-points, 4 steps): 8 s on 4 vCPUs (AMD EPYC).", "r²SCAN relaxation (4 atoms, 3,456 k-points, 5 steps): 21 s on 16 vCPUs (Intel Xeon).", "r²SCAN single point with band energies (4 atoms, 686 k-points, bands at 553 k-points): 18 s on 4 vCPUs (Intel Xeon).", "r²SCAN single point with density of states (4 atoms, 2,662 k-points): 32 s on 4 vCPUs (Intel Xeon).", "r²SCAN+SOC single point with density of states (4 atoms, 2,662 k-points): 28 s on 16 vCPUs (Intel Xeon).", "Together these used 22 vCPU-minutes."]}}